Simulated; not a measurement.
{"formula": "EuGe(BO3)2", "space_group": "R-3", "property": "orbital make-up of the electronic states", "method": {"name": "r²SCAN, with Löwdin's projections of the states", "program": "our DFT code", "known_error": "In our tests on 61 crystals, our DFT code and VASP agreed within 0.05 eV on a centre and 1 point on a share nine times in ten, but another choice of orbitals often changes a share by 10 to 60% of itself, and typically moves a centre by 0.1 eV, or by 0.3 for an early metal's d and 0.7 for a metal's p."}, "notes": ["Our DFT code projects the states on free atoms' orbitals, made orthogonal by Löwdin's method, and our own script averages over energy, so counts and shares are approximate.", "A shell's centre is the mean energy of the middle 80% of its filled states, over all its element's atoms, and its marks are the means around their 10% and 90% points. Its count includes its share of the bonds, so a formally empty shell has one too.", "Energies are from the valence-band top, and states are counted down to −12 eV, or −17 for Ge 4s. A shell may have gaps between its marks, so its centre is a mean and needn't be a level. Weight in a distant band can pull a mark far out, and the centre too.", "The shares of the highest filled and the lowest empty state are means over any states that are degenerate with them. Those within 0.3 eV can differ, since a flatter band nearby can outweigh that state.", "The rest of the states lies in shells that aren't named, such as most elements' outer s, or in no orbital, as between the atoms. At the lowest empty state it is so large that the named shells are a poor description. Most metals' empty p shells aren't projected on, so their neighbours' counts and shares take in part of that weight.", "The d shell of Eu is wide enough to take in part of the neighbours' states, so its weight in the filled states can be too high.", "These states are calculated without spin–orbit coupling, which would split Eu 4f.", "The remaining notes are on the crystal's structure and ground state.", "r²SCAN can make the volume of a compound of divalent Eu 5% too small.", "r²SCAN puts europium's filled 4f states too high, so the real gap may be much wider than r²SCAN's.", "r²SCAN can choose the wrong magnetic order, or give one to a crystal that really has none."], "caution": "Some of these results are doubtful; see the notes after them.", "values": {"filled_shells": {"Eu 5d": {"electrons_per_atom": 0.7, "centre_eV": -7.17, "lower_mark_eV": -10.0, "upper_mark_eV": -5.5}, "Eu 4f": {"electrons_per_atom": 7.0, "centre_eV": -0.08, "lower_mark_eV": -0.2, "upper_mark_eV": 0.0}, "Ge 4s": {"electrons_per_atom": 0.6, "centre_eV": -13.01, "lower_mark_eV": -13.9, "upper_mark_eV": -8.0}, "Ge 4p": {"electrons_per_atom": 1.0, "centre_eV": -10.12, "lower_mark_eV": -11.6, "upper_mark_eV": -6.8}, "B 2p": {"electrons_per_atom": 1.0, "centre_eV": -8.95, "lower_mark_eV": -10.6, "upper_mark_eV": -6.7}, "O 2p": {"electrons_per_atom": 4.7, "centre_eV": -7.21, "lower_mark_eV": -10.5, "upper_mark_eV": -5.2}}, "shares_within_0.3_eV_of_the_valence_band_top_percent": {"Eu 4f": 99, "O 2p": 1}, "shares_within_0.3_eV_of_the_conduction_band_bottom_percent": {"Ge 4s": 30, "O 2p": 17, "B 2p": 17, "Eu 4f": 8, "Eu 5d": 3, "Ge 4p": 1, "the rest": 25}, "shares_of_the_highest_filled_state_percent": {"Eu 4f": 98, "O 2p": 1}, "shares_of_the_lowest_empty_state_percent": {"Ge 4s": 28, "O 2p": 15, "B 2p": 8, "Eu 5d": 2, "the rest": 48}}, "structure": {"cell": {"a": 4.782, "c": 16.37}, "sites": [["Eu", "3a", 0, 0, 0], ["Ge", "3b", 0, 0, 0.5], ["B", "6c", 0, 0, 0.2298], ["O", "18f", 0.0199, 0.4158, 0.9012]], "relaxed_in": "r²SCAN", "starting_structure": "a calculated one from the Open Quantum Materials Database"}, "ground_state": {"method": "r²SCAN", "program": "our DFT code", "energy_above_hull_meV_per_atom": 46, "magnetic_order": "antiferromagnetic"}, "notes_on_the_results": {"notes": ["What a shell has below the lowest energy that is counted, as in the 2s bands of N, O and F, is left out, so its count can be short. That limit may run through a band here, so the marks and centres of Ge 4p, B 2p and O 2p may depend on it.", "The remaining notes are on the crystal's structure and ground state.", "Going by its formulas, the lowest mixture of competing phases holds more trivalent Eu than the crystal does. r²SCAN binds that ion too weakly, and so puts the crystal too low against that mixture."]}, "run_times": {"this_property": ["Our DFT code, r²SCAN single point with density of states (20 atoms, 120 k-points, 960-point k-mesh for the density of states, spin-polarised): 2.1 min on 16 vCPUs (Intel Xeon)."]}}